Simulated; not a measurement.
{"formula": "CaLaPd8B2", "space_group": "P6/mmm", "property": "orbital make-up of the electronic states", "method": {"name": "r²SCAN, with Löwdin's projections of the states", "program": "our DFT code", "known_error": "In our tests on 61 crystals, our DFT code and VASP agreed within 0.05 eV on a centre and 1 point on a share nine times in ten, but another choice of orbitals often changes a share by 10 to 60% of itself, and typically moves a centre by 0.1 eV, or by 0.3 for an early metal's d and 0.7 for a metal's p."}, "notes": ["Our DFT code projects the states on free atoms' orbitals, made orthogonal by Löwdin's method, and our own script averages over energy, so counts and shares are approximate.", "A shell's centre is the mean energy of the middle 80% of its filled states, over all its element's atoms, and its marks are the means around their 10% and 90% points. Its count includes its share of the bonds, so a formally empty shell has one too.", "Energies are from the Fermi level, and states are counted down to −12 eV, or −17 for La 5d and B 2p. A shell may have gaps between its marks, so its centre is a mean and needn't be a level. Weight in a distant band can pull a mark far out, and the centre too.", "Densities of states are of both spins, and are converged to about 5%, except beside narrow peaks and in dips. Those at the Fermi level are averaged over about 0.1 eV, so beside a steep edge they take in its tail.", "The rest of the states lies in shells that aren't named, such as most elements' outer s, or in no orbital, as between the atoms. Most metals' empty p shells aren't projected on, so their neighbours' counts and shares take in part of that weight.", "The empty d shell of Ca is projected on for the shares, and not for the counts.", "The d shells of Ca and La are wide enough to take in part of the neighbours' states, so their weight in the filled states and at the Fermi level can be too high.", "The f shell of La is empty in the free atom, so its count is mixed in from other states, and its weight in the filled states and at the Fermi level depends much on the projection."], "values": {"filled_shells": {"La 5d": {"electrons_per_atom": 2.0, "centre_eV": -3.66, "lower_mark_eV": -7.3, "upper_mark_eV": -1.0}, "La 4f": {"electrons_per_atom": 0.2, "centre_eV": -2.95, "lower_mark_eV": -5.5, "upper_mark_eV": -0.8}, "Pd 4d": {"electrons_per_atom": 9.3, "centre_eV": -3.23, "lower_mark_eV": -5.4, "upper_mark_eV": -1.3}, "B 2p": {"electrons_per_atom": 2.3, "centre_eV": -4.62, "lower_mark_eV": -6.4, "upper_mark_eV": -0.9}}, "states_at_the_fermi_level_per_eV_per_atom": 0.32, "mean_states_per_eV_per_atom_in_ranges_from_the_fermi_level": {"−1.5 to 0 eV": 0.73, "−0.3 to 0 eV": 0.31, "0 to 0.3 eV": 0.35, "0 to 1.5 eV": 0.42}, "shares_at_the_fermi_level_percent": {"Pd 4d": 37, "B 2p": 16, "La 5d": 8, "Ca 3d": 6, "La 4f": 1, "the rest": 32}, "states_at_the_fermi_level_per_eV_per_atom_of_its_element": {"Ca 3d": 0.21, "La 5d": 0.33, "La 4f": 0.041, "Pd 4d": 0.18, "B 2p": 0.3}}, "structure": {"cell": {"a": 5.478, "c": 7.578}, "sites": [["Ca", "1a", 0, 0, 0], ["La", "1b", 0, 0, 0.5], ["Pd", "2c", "1/3", "2/3", 0], ["Pd", "6i", 0.5, 0, 0.3027], ["B", "2d", "1/3", "2/3", 0.5]], "relaxed_in": "r²SCAN", "starting_structure": "a calculated one, made by putting other elements into a structure from the Materials Project or the Crystallography Open Database and relaxing it with the learned potential PET-OMat"}, "ground_state": {"method": "r²SCAN", "program": "our DFT code", "energy_above_hull_meV_per_atom": 70, "magnetic_order": "none"}, "notes_on_the_results": {"notes": ["Within 1.5 eV of the Fermi level the density of states, per eV and atom and averaged over about 0.1 eV, is highest (1.27) at −1.00 eV. Within 1.5 eV of the Fermi level it is lowest (0.28) at +0.85 eV.", "The remaining notes are on the crystal's structure and ground state.", "The crystal lies 70 meV per atom above another structure of this formula, one from OQMD in space group P6/mmm too but with its atoms arranged differently."]}, "run_times": {"this_property": ["Our DFT code, r²SCAN single point with density of states, 2 runs (12 atoms, 320 k-points, 1,764-point k-mesh for the density of states): 11 to 17 s each on 16 vCPUs (AMD EPYC).", "Of these, the runs added for the analysis of the shells (methods run: r²SCAN) used 4.5 vCPU-minutes.", "Of these, the runs added for the analysis of the Fermi level (methods run: r²SCAN) used 2.9 vCPU-minutes.", "A calculation may also rest on runs that weren't added for it."]}}